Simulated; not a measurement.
{"formula": "RuO2", "space_group": "P4_2/mnm", "property": "pair of antisites", "of": {"defect": "O and Ru on each other's sites", "charge": 0}, "method": {"name": "r²SCAN supercell, relaxed in a fixed cell", "program": "dft", "known_error": "It wasn't checked against measurement; in seven tests a larger cell changed it by up to 0.34 eV, and may change it by more where the two atoms aren't neighbours or leave their sites."}, "notes": ["Two nearby atoms of unlike elements, from among O and Ru, were exchanged in an antiferromagnetic supercell of 72 atoms that repeats every 9.3 Å, and all atoms were relaxed in the fixed cell.", "The remaining notes are on the crystal's structure and ground state.", "Without a U, r²SCAN can turn an insulating oxide or halide with moments into a metal.", "r²SCAN can give a metal moments that are too large, or that the real one lacks, and can choose the wrong order."], "caution": "The crystal's structure or ground state is in some doubt; see the notes after the results.", "values": {"energy_to_exchange_two_nearby_atoms_eV": 7.78}, "structure": {"cell": {"a": 4.497, "c": 3.11}, "sites": [["Ru", "2a", 0, 0, 0], ["O", "4f", 0.3045, 0.3045, 0]], "relaxed_in": "r²SCAN", "starting_structure": "a measured one from the Crystallography Open Database"}, "ground_state": {"method": "r²SCAN", "program": "dft", "energy_above_hull_meV_per_atom": 0, "magnetic_order": "antiferromagnetic"}, "notes_on_the_results": {"notes": ["The cheapest pair that stays exchanged is O–Ru (1.99 Å), whose exchange takes 7.78 eV.", "The mean distance to the atoms that were nearest to each site goes from 1.97 to 2.15 Å with Ru on O's site and from 1.97 to 2.31 Å with O on Ru's site. The distances that shorten by 0.4 Å or more, to under 3.6 Å, are 1 Ru–Ru from 3.41 to 2.70 Å, 1 O–Ru from 2.78 to 2.12 Å, 1 O–Ru from 3.25 to 2.20 Å, 1 Ru–Ru from 4.03 to 3.30 Å, 2 O–Ru from 3.54 to 3.03 Å, 1 O–O from 3.41 to 2.65 Å and 3 more, which may include new bonds. Besides, 1 O and 1 Ru move by 0.8 to 1.0 Å.", "The exchanged atoms' moments: Ru +0.2 μB, against +0.8 on its own site. Each is counted in a sphere whose size follows the atom's shortest bond, so part of a change can come from that. It has a net moment of 0.58 μB.", "A learned potential (PET-OMat) gave DFT its first guess, and looked for other minima only for other pairs. O–Ru (1.94 Å) doesn't count, since on relaxing one of the two atoms goes back to its own site. The relaxation kept any symmetry that the pair has, which may be all that stops its atoms from going back.", "The remaining notes are on the crystal's structure and ground state.", "The ground state leaves out spin–orbit coupling, which is strong on Ru, and can change or remove the moments, and with them the order and any gap."]}, "run_times": {"this_property": ["The learned potential PET-OMat, relaxations of a supercell with an antisite pair (72 atoms, 2 defect positions): 37 s on 16 vCPUs (AMD EPYC).", "r²SCAN relaxation in a fixed cell, 3 runs (72 atoms, 3×3×3 k-mesh, spin-polarised): from 20 min (4 steps) to 94 min (37 steps) on 16 vCPUs (AMD EPYC), summing to 3.1 h.", "r²SCAN single point, 5 runs (spin-polarised): from 2.5 min (6 atoms, 2,520 k-points) to 10 min (72 atoms, 3×3×3 k-mesh) on 16 vCPUs, summing to 39 min.", "r²SCAN single point (6 atoms, 324 k-points, spin-polarised): 18 s on 4 vCPUs (AMD EPYC).", "r²SCAN single point (72 atoms, 210 k-points, spin-polarised): 28 min on 32 vCPUs (AMD EPYC).", "Together these used 76 vCPU-hours.", "Its runs, timed or not, include those on the perfect crystal."]}}